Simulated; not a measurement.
{"formula": "MnNi5Te", "space_group": "P4/mmm", "property": "relaxed structure and formation energy", "method": {"name": "r²SCAN", "program": "dft", "known_error": "On magnetic metals in our tests, it missed measured formation enthalpies by 0.08 eV per atom and volumes by 2% on average. Its competing phases and elements may have used any of our builds. Put on one zero, their energies agreed within 0.13 meV per atom in nine of ten, but about one magnetic run in fifty ended in another state."}, "notes": ["A learned potential took the relaxation's first steps, and DFT finished it. No distortion of lower symmetry was looked for, except any that an order of spins or orbitals brings, so the crystal may be unstable against one.", "The values with spin–orbit coupling rest on a further run, with no atom moved and the spins started along c. All the others leave it out.", "The hull is built from a list of measured and predicted phases of these elements, in the same method. Most of those were relaxed by a learned potential and then loosely by DFT, which in a few left the potential's cell as it was.", "In our tests the cohesive energies of 22 transition metals missed by 0.4 eV per atom on average, and a compound carries its elements' errors in proportion.", "The states at the Fermi level are averaged over about 0.1 eV.", "A label such as Ni1 counts that element's sites, in the structure's order.", "Our list of phases has no other structure of this formula, so none was compared.", "r²SCAN can give a metal moments that are too large, or that the real one lacks, and can choose the wrong order."], "caution": "Some of these results are doubtful; see the notes after them.", "structure": {"cell": {"a": 3.602, "c": 7.137}, "sites": [["Mn", "1a", 0, 0, 0], ["Ni", "1c", 0.5, 0.5, 0], ["Ni", "4i", 0, 0.5, 0.2444], ["Te", "1d", 0.5, 0.5, 0.5]], "relaxed_in": "r²SCAN", "before_relaxation": {"source": "a calculated one from the Alexandria database", "space_group": "P4/mmm", "cell": {"a": 3.62, "c": 7.181}, "sites": [["Mn", "1a", 0, 0, 0], ["Ni", "1c", 0.5, 0.5, 0], ["Ni", "4i", 0, 0.5, 0.2456], ["Te", "1d", 0.5, 0.5, 0.5]]}}, "values": {"formation_energy_eV_per_atom": -0.066, "energy_above_hull_meV_per_atom": 108, "cohesive_energy_eV_per_atom": 4.18, "band_gap_eV": 0.0, "states_at_fermi_level_per_eV_per_atom": 0.54, "unenhanced_sommerfeld_coefficient_mJ_per_K2_per_mol_of_atoms": 1.28, "density_g_per_cm3": 8.54, "volume_Å3_per_atom": 13.23, "magnetic_order": "ferromagnetic", "kind_of_order_is_decided_in_this_method": false, "net_moment_μB_per_formula_unit": 6.09, "formation_energy_with_spin_orbit_eV_per_atom": -0.062, "band_gap_with_spin_orbit_eV": 0.0, "states_at_fermi_level_with_spin_orbit_per_eV_per_atom": 0.51, "dimensions_of_bonding": 3, "is_polar": false, "nearest_neighbours_Å": {"Mn–Ni": 2.51, "Ni–Ni": 2.51, "Ni–Te": 2.56}, "neighbours": {"Mn": "12 Ni (8 at 2.51 and 4 at 2.55 Å) [cuboctahedron]", "Ni1": "8 Ni at 2.51 Å and 4 Mn at 2.55 Å [cuboctahedron]", "Ni2": "2 Mn at 2.51 Å, 6 Ni (2 at 2.51 and 4 at 2.55 Å) and 2 Te at 2.56 Å", "Te": "8 Ni at 2.56 Å"}, "shortest_distances_of_other_pairs_Å": {"Mn–Mn": 3.6}, "lowest_mixture_of_other_formulas": [{"formula": "MnNi3", "space_group": "Pm-3m", "share_of_atoms": 0.571, "formation_energy_eV_per_atom": -0.203, "structure_is_from": "the Materials Project"}, {"formula": "Ni3Te2", "space_group": "R32", "share_of_atoms": 0.357, "formation_energy_eV_per_atom": -0.162, "structure_is_by_analogy": true}, {"formula": "Ni", "share_of_atoms": 0.071}], "energy_above_that_mixture_meV_per_atom": 108}, "notes_on_the_results": {"notes": ["The formation energy is relative to antiferromagnetic δ-Mn (lower in r²SCAN than its usual form), ferromagnetic fcc Ni and trigonal Te.", "The Ni₃Te₂ in the mixture lies 14 meV per atom below a measured form, which is in space group P2_1/m (COD 1533591).", "The magnetic order is undecided, since the lowest states are too close to rank with confidence."]}, "run_times": {"relaxation_and_ground_state": ["The learned potential PET-OMat, first guess at the structure, which DFT may not use (7 atoms): 8 s on 4 vCPUs (Intel Xeon).", "r²SCAN single point, 8 runs (spin-polarised): from 6 s (7 atoms, 100 k-points) to 19 s (7 atoms, 968 k-points) on 4 vCPUs (AMD EPYC), summing to 88 s.", "r²SCAN single point, 5 runs (spin-polarised): from 10 s (14 atoms, 484 k-points) to 50 s (28 atoms, 242 k-points) on 16 vCPUs, summing to 2.1 min.", "r²SCAN relaxation, 5 runs (spin-polarised): from 10 s (7 atoms, 432 k-points, 5 steps) to 81 s (28 atoms, 242 k-points, 4 steps) on 16 vCPUs, summing to 3.1 min.", "r²SCAN single point with band energies (7 atoms, 968 k-points, bands at 234 k-points, spin-polarised): 13 s on 16 vCPUs (Intel Xeon).", "r²SCAN single point with density of states (7 atoms, 216 k-points, 1,728-point k-mesh for the density of states, spin-polarised): 23 s on 4 vCPUs (AMD EPYC).", "r²SCAN+SOC single point with density of states (7 atoms, 216 k-points, 1,728-point k-mesh for the density of states): 47 s on 16 vCPUs (Intel Xeon).", "Together these used 1.8 vCPU-hours."]}}